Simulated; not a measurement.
{"formula": "Sc5Co2Sn", "space_group": "I4/mcm", "property": "magnetic moments under pressure", "method": {"name": "r²SCAN, from cells of slightly less and more volume with the shape and atoms relaxed, at 0 K", "program": "dft", "known_error": "In our tests of r²SCAN on three strongly magnetic metals, the net moment's fall with pressure was within 12% of the measured one in two of them, but three times too small in YFe₂, and in 29 crystals whose d ln m/d ln V was 1 or more, another meta-GGA found no magnetic order in half, and typically differed by a factor of two in the rest."}, "notes": ["The values leave out spin–orbit coupling.", "The remaining notes are on the crystal's structure and ground state.", "r²SCAN puts the magnetic metals Cr, Fe and Co too low in energy beside many of their compounds, so one that has been made can seem unstable, most of all where that element is among its competing phases.", "r²SCAN can give a metal moments that are too large, or that the real one lacks, and can choose the wrong order."], "caution": "Some of these results are doubtful; see the notes after them.", "structure": {"cell": {"a": 6.856, "c": 13.936}, "sites": [["Sc", "4c", 0, 0, 0], ["Sc", "16l", 0.1742, 0.6742, 0.132], ["Co", "8h", 0.386, 0.886, 0], ["Sn", "4a", 0, 0, 0.25]], "relaxed_in": "r²SCAN", "starting_structure": "a calculated one from the Alexandria database"}, "values": {"log_moment_slope_with_log_volume": 2.17, "hydrostatic_bulk_modulus_GPa": 73.4}, "ground_state": {"method": "r²SCAN", "program": "dft", "energy_above_hull_meV_per_atom": 70, "magnetic_order": "antiferromagnetic"}, "notes_on_the_results": {"notes": ["With 2% less and more volume (steps of 0.02 in ln V), and the shape and atoms relaxed, in the same magnetic order, the pressure changes by +1.53 and −1.41 GPa, which is a bulk modulus of 73.4 GPa. Each 1% of volume changes a by 0.30% and c by 0.40%.", "The integral of the spin density's size, which is 0.51 μB per atom, changes by −4.61% when squeezed and by +4.06% when stretched, so d ln m/d ln V is 2.17.", "Its elastic constants didn't settle whether the structure is mechanically stable, and these results are for it with its symmetry kept.", "The remaining notes are on the crystal's structure and ground state.", "In its magnetic order, a distortion strains the crystal by up to 0.3%, which is averaged out in the structure that is given."]}, "run_times": {"this_property": ["r²SCAN relaxation in a fixed cell, 6 runs (32 atoms, 144 k-points, spin-polarised): from 61 s (1 step) to 10 min (4 steps) on 16 vCPUs, summing to 29 min."]}}